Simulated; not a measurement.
{"formula": "LaRhBi2", "space_group": "C2/c", "property": "optical response and colour of a metal", "method": {"name": "r²SCAN+rVV10", "program": "dft", "known_error": "In our tests on 21 metals, its reflectance near 633 nm missed the measured one by 4 percentage points in the median, but by 19 to 28 in copper, TiN and AuAl₂, and in an earlier test by 38 in VN."}, "notes": ["The spectrum is that of independent particles, without local fields or spin–orbit coupling. The free electrons' damping isn't calculated, but taken as 0.1 eV. The transitions between bands are smeared by 0.1 eV, and their lifetimes, which would smooth peaks and dips, are left out.", "A reflectance is a flat surface's at normal incidence, and the colour is that of its mirror reflection in daylight. They and ε are means over polarisations. The film is free-standing and has that mean ε, and the sunlight is AM1.5G. The sphere is far smaller than the wavelength, and a value for a range is a mean over photon energy.", "r²SCAN+rVV10 misplaces the f levels of La, so the transitions from or to them are unreliable.", "The lowest plasmon is taken as the first energy at which ε₁ rises through zero with an ε₂ under 2, or under 5 if that zero is sharp. The strongest peak of energy loss can lie far higher. Over 8 eV ε₁ often grazes zero, so the plasmon can be many eV wide, and another zero could have counted. Its energy hasn't been tested against measurement."], "caution": "The crystal's structure or ground state is in some doubt; see the notes after the results.", "structure": {"cell": {"a": 6.038, "b": 13.083, "c": 6.157, "beta": 118.87}, "sites": [["La", "4e", 0, 0.1458, 0.25], ["Rh", "4e", 0, 0.7313, 0.25], ["Bi", "8f", 0.1842, 0.3981, 0.1294]], "relaxed_in": "r²SCAN+rVV10", "starting_structure": "a calculated one from the Alexandria database"}, "values": {"unscreened_plasma_energy_of_free_electrons_eV": 3.25, "least_unscreened_plasma_energy_over_polarisations_eV": 2.57, "polarisation_of_plasmon_and_onset": "in the direction in which the crystal conducts best", "lowest_plasmon_eV": 13.31, "interband_onset_eV": null, "reflectance_percent": {"450 nm": 48, "550 nm": 49, "633 nm": 50, "650 nm": 50}, "permittivity_at_633_nm": {"ε1": 3.2, "ε2": 18}, "interband_ε2": {"0.5 eV": 48, "0.75 eV": 34, "1 eV": 25, "1.25 eV": 24, "1.5 eV": 23, "2 eV": 18, "3 eV": 15, "5 eV": 9.0}, "colour_CIELAB": {"L*": 76, "a*": 1, "b*": 2, "C*": 2}, "sunlight_absorbed_by_an_opaque_piece_percent": 46, "daylight_through_a_10_nm_film_percent": 26, "width_of_hyperbolic_range_eV": 0.0, "absorption_of_a_small_sphere_in_water_um2_per_um3": {"400 to 700 nm": 14, "700 to 1350 nm": 5.5}, "mean_interband_ε2_from_800_to_2500_nm": 29}, "ground_state": {"method": "r²SCAN+rVV10", "program": "dft", "energy_above_hull_meV_per_atom": 50, "magnetic_order": "none"}, "notes_on_the_results": {"notes": ["The free electrons' plasma energy is 3.25 eV (4.2 at 7° from c, 2.8 along b and 2.6 nearly perpendicular to the bc plane). The plasmon is given for light polarised in the direction in which the crystal conducts best. That polarisation's ε₁ first rises through zero at 2.28 eV, but with an ε₂ of 12 that is too damped to count as a plasmon. The lowest zero that is sharp, or has little loss, is the plasmon at 13.31 eV.", "For light polarised in the direction in which the crystal conducts best, the ε₂ of the transitions between bands is already over 1 at 0.3 eV, the lowest energy that is looked at, so no onset is given. A clear window, in which it stays under 1 just above the plasmon, is looked for only where the plasmon lies under 5 eV.", "At 633 nm, by axis, ε is −3.9 + 18i at 28° from c, 6.3 + 21i at 57° from a and 7.0 + 16i along b. Depending on the polarisation, the reflectance runs from 45 to 53%, a contrast of 8 points.", "The absorption of a small sphere of it in water has no strong, clear peak between 0.5 and 5 eV, but rises to 55 μm² per μm³ by 5 eV. The sphere's plasmon needs ε₁ near −3.5 and a small ε₂.", "From 0.39 eV to 2.80 eV, ε₁ is negative for one polarisation and positive for another, and that is the widest of several such stretches. But to count as hyperbolic it has to be larger in size than ε₂ in both, and no such range is 0.05 eV wide. Within that stretch it comes nearest at 0.72 eV, where ε is −22 + 40i along c and 17 + 33i perpendicular to the bc plane.", "The remaining notes are on the crystal's structure and ground state.", "Another structure of this formula, one from Alexandria in space group P4/nmm, lies 30 meV per atom below the crystal."]}, "run_times": {"this_property": ["r²SCAN+rVV10 single point with independent-particle optics (8 atoms, 7×7×7 k-mesh, 153 bands, k·p interpolation between the k-points): 93 s on 16 vCPUs (Intel Xeon)."]}}